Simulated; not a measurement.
{"formula": "Cs2NbAtBr5", "space_group": "Fmm2", "property": "band gap", "method": {"name": "HSE06, without phonons or spin–orbit coupling", "program": "dft", "known_error": "In our one test on a magnet of a 4d or 5d metal HSE06's gap was about 2 eV wider than the measured one, and in 44 magnetic insulators of 3d metals it missed by 0.7 eV on average."}, "notes": ["Whether the gap is direct is judged in the zone of the magnetic cell, which is twice as large as the crystal's primitive cell and folds its bands.", "Spin–orbit coupling, which is left out, may change this gap.", "An atomic sphere holds only a third to three quarters of a 4d or 5d ion's spin.", "The remaining notes are on the crystal's structure and ground state.", "Nearly all the compounds of At from which the hull is built are copies of like elements' compounds, so a missing competing phase is likelier than usual.", "Spin–orbit coupling, left out unless a result names it, is strong in At. In our r²SCAN tests it raised four astatides' formation energies by 0.2 eV per At atom, lowered KAtF₄'s by as much, and narrowed the astatides' gaps by up to 0.9 eV.", "r²SCAN+rVV10 can choose the wrong magnetic order, or give one to a crystal that really has none."], "structure": {"cell": {"a": 10.597, "b": 11.262, "c": 10.985}, "sites": [["Cs", "8b", 0.25, 0.25, 0], ["Nb", "4a", 0, 0, 0.2491], ["At", "4a", 0, 0, 0.5149], ["Br", "4a", 0, 0, 0.012], ["Br", "8c", 0, 0.2317, 0.2502], ["Br", "8d", 0.2401, 0, 0.2556]], "relaxed_in": "r²SCAN+rVV10", "starting_structure": "a guess, made by putting other elements into another crystal's structure, with its cell estimated from like compounds, by learned potentials and a fit to DFT's volumes"}, "values": {"band_gap_eV": 1.37, "gap_type": "direct", "least_direct_gap_eV": 1.37, "band_gap_with_spin_orbit_eV": null, "sizes_of_the_largest_moments_within_atomic_spheres_μB": {"Nb": 0.69}}, "ground_state": {"method": "r²SCAN+rVV10", "program": "dft", "energy_above_hull_meV_per_atom": 13, "band_gap_eV": 0.35, "band_gap_with_spin_orbit_eV": 0.26, "magnetic_order": "antiferromagnetic"}, "notes_on_the_results": {"notes": ["HSE06 with spin–orbit coupling isn't set up here for magnets. The change that the coupling makes in r²SCAN+rVV10 would leave a gap of 1.28 eV, but what it does to this partly filled shell there needn't hold in HSE06.", "The remaining notes are on the crystal's structure and ground state.", "The crystal's relaxation began in space group I4mm with 9 atoms in the primitive cell, and didn't keep that symmetry.", "One compound that might be among its lowest competing phases, Nb₁₂At₂₁Br (structure by analogy, space group Pcc2, with 68 atoms in its primitive cell), went uncalculated, so the energy above the hull may be too low."]}, "run_times": {"this_property": ["HSE06 single point with band energies (18 atoms, 16 k-points, bands at 4 k-points, spin-polarised): 1.7 min on 32 vCPUs (Intel Xeon)."]}}